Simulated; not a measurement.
{"formula": "Rb3PuF7", "space_group": "Cm", "property": "relaxed structure and formation energy", "method": {"name": "r²SCAN+U (U = 1 eV on Pu)", "program": "dft", "known_error": "On 18 oxides and halides of Np and Pu in our tests, each left out of the fit of its elements' energies, it missed measured formation enthalpies by 0.04 eV per atom on average, but, partly against estimated enthalpies, it put some halides 0.05 to 0.27 too low."}, "notes": ["A learned potential took the relaxation's first steps, and DFT finished it. No distortion of lower symmetry was looked for, except any that an order of spins or orbitals brings, so the crystal may be unstable against one.", "The values with spin–orbit coupling rest on a further run, with no atom moved and the spins started along c. All the others leave it out.", "The hull is built from a list of measured and predicted phases of these elements, in the same method. Most of those were relaxed by a learned potential and then loosely by DFT, which in a few left the potential's cell as it was.", "The energies of the metals with a U, and of O₂, F₂ and Cl₂, each have a shift that is fitted to measured formation enthalpies.", "The density takes Pu's mass number as 244.", "A label such as Rb1 counts that element's sites, in the structure's order.", "The formation energy is relative to bcc Rb, Pu's fitted energy and F₂'s fitted energy.", "Our list of phases has no other structure of this formula, so none was compared.", "The moments on plutonium are the spins alone, without the orbital moment, which opposes the spin and is usually as large or larger. The real moments on plutonium, and their order, may be quite different, or they may vanish.", "Plutonium has no stable isotope, so this crystal is radioactive.", "The formation energy isn't corrected for spin–orbit coupling.", "In our tests on NpO₂ and PuO₂, the gap in r²SCAN+U was 0.9 to 1.4 eV too narrow (against the measured gaps in McCleskey et al., J. Appl. Phys. 113, 013515, 2013).", "With spin–orbit coupling a gap in r²SCAN+U is usually too narrow, so it needn't be nearer the real one than the gap without.", "r²SCAN+U can choose the wrong magnetic order, or give one to a crystal that really has none."], "caution": "Some of these results are doubtful; see the notes after them.", "structure": {"cell": {"a": 9.001, "b": 8.609, "c": 7.395, "beta": 125.09}, "sites": [["Rb", "2a", 0, 0, 0], ["Rb", "4b", 0.0018, 0.265, 0.5155], ["Pu", "2a", 0.4575, 0, 0.9824], ["F", "2a", 0.1517, 0, 0.7632], ["F", "2a", 0.3699, 0, 0.2093], ["F", "2a", 0.6309, 0, 0.8573], ["F", "4b", 0.1233, 0.3143, 0.2246], ["F", "4b", 0.3748, 0.214, 0.7781]], "relaxed_in": "r²SCAN+U (U = 1 eV on Pu)", "before_relaxation": {"source": "a calculated one from the Alexandria database", "space_group": "Cm", "cell": {"a": 9.198, "b": 8.716, "c": 7.396, "beta": 125.02}, "sites": [["Rb", "2a", 0, 0, 0], ["Rb", "4b", 0.001, 0.2622, 0.5246], ["Pu", "2a", 0.4628, 0, 0.9952], ["F", "2a", 0.1465, 0, 0.7647], ["F", "2a", 0.3632, 0, 0.2089], ["F", "2a", 0.6374, 0, 0.8806], ["F", "4b", 0.1296, 0.322, 0.2369], ["F", "4b", 0.3673, 0.2084, 0.7831]]}}, "values": {"formation_energy_eV_per_atom": -3.449, "energy_above_hull_meV_per_atom": 3, "band_gap_eV": 2.69, "gap_is_direct": true, "least_direct_gap_eV": 2.69, "density_g_per_cm3": 4.49, "volume_Å3_per_atom": 21.31, "magnetic_order": "ferromagnetic", "kind_of_order_is_decided_in_this_method": false, "net_moment_μB_per_formula_unit": 4.0, "band_gap_with_spin_orbit_eV": 2.58, "dimensions_of_bonding": 3, "is_polar": true, "nearest_neighbours_Å": {"Pu–F": 2.22, "Rb–F": 2.75}, "neighbours": {"Rb1": "7 F at 2.75 to 3.03 Å", "Rb2": "7 F at 2.75 to 2.95 Å", "Pu": "7 F (4 at 2.22, 2 at 2.23 and 1 at 2.25 Å)", "F1, F2, F3, F4 and F5": "1 Pu at 2.22 to 2.25 Å and 3 Rb at 2.75 to 3.03 Å"}, "lowest_mixture_of_other_formulas": [{"formula": "Rb2PuF6", "space_group": "P-62m", "share_of_atoms": 0.818, "formation_energy_eV_per_atom": -3.578, "structure_is_by_analogy": true}, {"formula": "RbF", "space_group": "Fm-3m", "share_of_atoms": 0.182, "formation_energy_eV_per_atom": -2.881, "structure_is_from": "the Materials Project"}], "energy_above_that_mixture_meV_per_atom": 3}, "notes_on_the_results": {"notes": ["The lowest orders that were compared lie within 1 meV per magnetic atom of each other, so in this method the crystal would order only below about 10 K, if at all, unless other pairs of spins couple more strongly.", "The relaxed crystal is itself among the listed phases, one from Alexandria.", "The magnetic order is undecided, since the lowest states are too close to rank with confidence.", "Occupations of the f shells' natural orbitals, out of 1 for each spin, with U = 1 eV on Pu: Pu, majority 0.99 × 4, 0.14, 0.08, 0.07 and minority 0.11, 0.07 × 2, 0.05 × 2, 0.04, 0.03. These 5f orbitals are found without spin–orbit coupling, which would mix them, so the real states are combinations of them.", "The electrons with a U may settle in several states, and this is the lowest that a search found in this cell.", "The band gap is direct, at a point near k = (0.54, 0, −0.68). Both edges of the gap belong to the majority spin. The conduction bands are as low at the zone-boundary point k = (0.5, 0.5, −0.5), to within 0.01 eV. Here k is in the reciprocal axes of the conventional cell."]}, "run_times": {"relaxation_and_ground_state": ["The learned potential PET-OMat, first guess at the structure, which DFT may not use (11 atoms): 14 s on 4 vCPUs (Intel Xeon).", "r²SCAN+U single point, 11 runs (spin-polarised): from 20 s (22 atoms, 18 k-points, light settings) to 80 s (11 atoms, 36 k-points) on 4 vCPUs, summing to 6.8 min.", "r²SCAN+U single point, 4 runs (spin-polarised): from 18 s (22 atoms, 24 k-points, light settings) to 1.7 min (22 atoms, 90 k-points) on 16 vCPUs (Intel Xeon), summing to 3.2 min.", "r²SCAN+U search for the lowest filling of the orbitals, 2 runs (11 atoms, 12 k-points, spin-polarised, light settings): 20 to 53 s each on 4 vCPUs (Intel Xeon).", "r²SCAN+U relaxation (11 atoms, 36 k-points, spin-polarised, 8 steps): 53 s on 16 vCPUs (Intel Xeon).", "r²SCAN+U single point with band energies, 2 runs (11 atoms, 180 k-points, spin-polarised): 66 s (bands at 40 k-points) and 83 s (bands at 108 k-points) on 16 vCPUs (Intel Xeon).", "r²SCAN+U single point with band energies (11 atoms, 32 k-points, bands at 16 k-points, spin-polarised): 58 s on 4 vCPUs (Intel Xeon).", "r²SCAN+U+SOC single point with band energies, 2 runs (11 atoms, 32 k-points): 79 s (bands at 16 k-points) and 7.6 min (with a search for the band edges over many further k-points) on 16 vCPUs (Intel Xeon).", "Together these used 4.8 vCPU-hours."]}}